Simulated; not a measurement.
{"formula": "V2Te3", "space_group": "C2/m", "property": "one free layer's structure and bands, and the energy to peel it off the crystal", "method": {"name": "r²SCAN+rVV10, with HSE06 for the gap that is marked so", "program": "dft", "known_error": "Layers with moments or a Hubbard U are all but untested against measurement, and in our tests of r²SCAN+rVV10 on others its exfoliation energies lay within the wide scatter of measurements for three crystals and 35% under the one measurement for a fourth, the gaps of 11 monolayers were on average a fifth narrower than tunnelling spectra give on a substrate (which itself narrows them), and the ionisation energies of three dichalcogenides were within 0.15 eV of the usual values on a substrate, so that with the narrow gaps their affinities came out 0.4 to 0.6 eV too large, while wide-gap BN's ionisation energy was 1.5 eV too small. Those tests were all without HSE06."}, "notes": ["Those differ slightly, which adds to the error of any difference between the runs, and can by itself fail a check.", "Here k is in the reciprocal vectors of the layer's cell.", "The layer's other figures leave out spin–orbit coupling.", "The free layer keeps the order of spins that it has within the crystal, and no other was tried.", "The shortest contact between the crystal's layers is Te–Te.", "The layer was relaxed with about 14 Å of vacuum between its images, keeping its symmetry, and wasn't tested for distortions or unstable vibrations. Its cell is converged to about 0.3% by its stress, with any steps made between relaxations in fixed cells.", "The space group and the ground state are the bulk crystal's, as are the sizes of the errors in the later notes, though their warnings about the method hold for the layer too.", "The remaining notes are on the crystal's structure and ground state.", "Without a U, the gap in r²SCAN+rVV10 of a compound with moments on an open d shell can be several times too narrow.", "r²SCAN+rVV10 can choose the wrong magnetic order, or give one to a crystal that really has none."], "caution": "Some of these results are doubtful; see the notes after them.", "values": {"exfoliation_energy_meV_per_Å2": 19.5, "exfoliation_energy_meV_per_atom": 70, "layer_band_gap_eV": 0.37, "layer_gap_is_direct": false, "layer_least_direct_gap_eV": 0.56, "layer_valence_top_at": "k = (0, 0.5)", "layer_conduction_bottom_at": "a point near k = (0.44, 0.28)", "layer_band_gap_hse06_eV": 0.0, "layer_band_gap_with_spin_orbit_eV": 0.36, "layer_ionisation_energy_eV": 5.01, "layer_electron_affinity_eV": 4.64, "layer_magnetic_order": "antiferromagnetic", "layer_thickness_between_outermost_nuclei_Å": 4.55, "layer_strain_when_freed_percent": {"least": -0.3, "greatest": 0.0}, "layer_spacing_in_the_crystal_Å": 7.21, "shortest_contact_between_layers_Å": 3.97}, "structure": {"free_layer": {"layer_group_in_its_standard_setting": "c2/m11", "cell": {"a": 3.509, "b": 10.328, "gamma": 99.78}, "columns": ["element", "x", "y", "height_Å", "moment_within_its_sphere_μB"], "atoms": [["V", 0.2999, 0.5998, -0.505, -1.64], ["V", 0.9343, 0.8686, -0.181, -1.67], ["V", 0.0657, 0.1314, 0.181, 1.67], ["V", 0.7001, 0.4002, 0.505, 1.64], ["Te", 0.85, 0.7, -2.276, 0.14], ["Te", 0.5106, 0.0212, -1.665, 0.01], ["Te", 0.1741, 0.3482, -1.474, -0.1], ["Te", 0.8259, 0.6518, 1.474, 0.1], ["Te", 0.4894, 0.9788, 1.665, -0.01], ["Te", 0.15, 0.3, 2.276, -0.14]], "relaxed_in": "r²SCAN+rVV10"}, "bulk_crystal": {"cell": {"a": 14.426, "b": 3.519, "c": 12.244, "beta": 123.84}, "sites": [["V", "4i", 0.0769, 0, 0.1306], ["V", "4i", 0.2657, 0, 0.602], ["Te", "4i", 0.0756, 0, 0.3548], ["Te", "4i", 0.3029, 0, 0.2911], ["Te", "4i", 0.3973, 0, 0.0261]], "relaxed_in": "r²SCAN+rVV10", "starting_structure": "a calculated one from the Open Quantum Materials Database"}}, "ground_state": {"method": "r²SCAN+rVV10", "program": "dft", "energy_above_hull_meV_per_atom": 145, "magnetic_order": "antiferromagnetic"}, "notes_on_the_results": {"notes": ["Where the edges lie is less sure than the gap, since other valleys may come close.", "In HSE06, by the DFT code, at the same positions and without spin–orbit coupling, the layer's gap is zero. HSE06 was started in more than one way, since it can stay in whichever state of an open shell it begins with. The run that is given began with a U on the d or f orbitals in its semilocal first stage alone. It ends 0.8 meV per atom below the state that HSE06 reaches from r²SCAN+rVV10's moments alone, on the same structure, though in another build of the DFT code. Another state of the electrons lies only 0.8 meV per atom above this one in HSE06, and has a gap of about 0.4 eV, so the result hangs on a very small difference in energy. The crystal's gap in HSE06 is 0.28 eV. In the crystal, another state of the electrons lies only 0.3 meV per atom above this one in HSE06, and has no gap, so the result hangs on a very small difference in energy.", "In the DFT code's r²SCAN+rVV10, the layer's gap is 0.36 eV with spin–orbit coupling and 0.37 eV without. The run with the coupling was started with the spins along the layer's normal.", "The remaining notes are on the crystal's structure and ground state.", "Another structure of this formula, one built by analogy in space group P-1, lies 140 meV per atom below the crystal."]}, "run_times": {"this_property": ["r²SCAN+rVV10 single point, 10 runs (10 atoms, spin-polarised): from 17 s (27 k-points, cell with vacuum) to 25 s (135 k-points) on 16 vCPUs (AMD EPYC), summing to 3.6 min.", "r²SCAN+rVV10 relaxation in a fixed cell, 4 runs (10 atoms, 27 k-points, spin-polarised, cell with vacuum): from 23 s (5 steps) to 24 s (4 steps) on 16 vCPUs (AMD EPYC), summing to 94 s.", "r²SCAN+rVV10 single point with band energies, 5 runs (10 atoms, spin-polarised): from 15 s (20 k-points, bands at 11 k-points) to 60 s (27 k-points, bands at 75 k-points, cell with vacuum) on 16 vCPUs (AMD EPYC), summing to 3.0 min.", "HSE06 single point with band energies (10 atoms, 12 k-points, bands at 7 k-points, spin-polarised): 87 s on 32 vCPUs (AMD EPYC).", "HSE06 single point with band energies (10 atoms, 36 k-points, bands at 9 k-points, spin-polarised): 1.7 min on 16 vCPUs (AMD EPYC).", "PBEsol+U single point, 10 runs (10 atoms, spin-polarised): from 10 s (16 k-points) to 28 s (12 k-points, cell with vacuum) on 4 vCPUs (AMD EPYC), summing to 3.0 min.", "PBEsol+U search for the lowest filling of the orbitals, 2 runs (10 atoms, spin-polarised, light settings): 2.5 min (16 k-points) and 3.0 min (12 k-points, cell with vacuum) on 4 vCPUs (AMD EPYC).", "HSE06 single point (10 atoms, 12 k-points, spin-polarised): 5.6 min on 32 vCPUs (AMD EPYC).", "HSE06 single point (10 atoms, 36 k-points, spin-polarised): 5.2 min on 16 vCPUs (AMD EPYC).", "HSE06 single point with band energies (10 atoms, 12 k-points, bands at 7 k-points, spin-polarised): 23 min on 32 vCPUs (Intel Xeon).", "PBEsol+U single point (10 atoms, 16 k-points, spin-polarised): 2.4 min on 4 vCPUs (AMD EPYC).", "r²SCAN+rVV10+SOC single point with band energies (10 atoms, 20 k-points, bands at 11 k-points): 3.7 min on 16 vCPUs (AMD EPYC).", "Together these used 22 vCPU-hours."]}}